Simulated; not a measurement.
{"title": "A matched pair for the selective deposition of HfO₂: Hf(NMe₂)₄, with SiMe₃(NMe₂) as the inhibitor, on W(110) and on H-terminated Si₃N₄", "precursor": "Hf(NMe₂)₄ [tetrakis(dimethylamido)hafnium]", "inhibitor": "SiMe₃(NMe₂) [(dimethylamino)trimethylsilane]", "co-reactant": "H₂O [water]", "series": ["Selective deposition: Hf(NMe₂)₄ [tetrakis(dimethylamido)hafnium], after SiMe₃(NMe₂) [(dimethylamino)trimethylsilane], on two surfaces. The first is bare W(110), and the second is each member in turn"], "method": "Plane-wave PAW DFT, on periodic slabs. Learned potentials quenched any glass and proposed the poses and paths, and r²SCAN+rVV10 refined the lowest, so it gives the structures, bond lengths and charges. The other functionals' energies are single points on those structures, with hybrids only where the slab has a gap. A lower pose or path may exist, and only a few sorts of first reaction were searched. On a layer those were up to three sorts at what is left of the surface, and one attack on the inhibitor.", "known_errors": "Such calculations failed our test of whether they predict a measured selectivity. A kinetic rule, which we fixed beforehand, turned their energies into a call of growth on one surface, on the other, or with no selectivity. It was right for 22 of 50 published cases (44%), where always saying “no selectivity” is right for 25. Of the 25 selective cases it got 6 and had 3 backwards, and it called 9 of the other 25 selective. Where all the functionals agreed it was right for 19 of 38. On 24 further cases it got 11, as does that same guess. This tests the slabs, the energies and that rule together, and says nothing of any one energy's accuracy. The simpler comparisons of rates that are given here weren't tested themselves, and neither they nor the methods' agreement should be read as a forecast of whether or where a film grows. Each surface is one small, ideal patch, which is taken to stay as it is. A rate is that of the most reactive site that was found, however scarce, so a face with few such sites can seem as reactive as one with many. Steps, grain boundaries, dirt, later reactions, the precursor's decomposition in the gas and the growth of nuclei are left out, so a ratio of first steps' rates isn't a film's selectivity. This method's transition states missed our check against measurements: r²SCAN+rVV10 put 18 of 19, mostly of small molecules on silicon and metals, lower against the gas than experiments do, and was off by 0.38 eV on average (76% of their mean size, or 3.7 decades in a rate at 250 °C), and rev-vdW-DF2 by 0.30 eV (59%). A second check judged r²SCAN+rVV10's mean errors by pass marks that we fixed beforehand. Its measurements are mostly of small molecules, and its desorptions mostly of weakly bound ones, near 200 K. The 55 free-energy barriers to desorption from metals were 22% off, mostly too high, which passes, but is no better than guessing one value for all (rev-vdW-DF2 was 30% off, mostly too low, and misses). Without Au and Ag r²SCAN+rVV10's error is 32%, which would miss. The 31 on bare oxides and graphite were 18% off, which passes (rev-vdW-DF2 was 29% off, and misses). The 20 prefactors of desorption were 1.5 decades off, mostly too high, which only just passes, but is no better than guessing one value for all. The 16 free-energy barriers to a first reaction on metals were 26% off, mostly too low, which misses (rev-vdW-DF2 was 26% off, mostly too low, and misses). The 14 free-energy barriers to a layer's decomposition on metals were 51% off, mostly too high, which misses, and is no better than guessing one value for all (rev-vdW-DF2 was 50% off, and misses). The worst was four times too high, in a perfect layer that left its fragments no free site, and 3 more layers gave no value. The 10 chances that a precursor reacts at a collision were 4.2 decades off, too high in 8, which misses, and is no better than guessing one value for all (rev-vdW-DF2 was 4.0 decades off, too high in 8, and misses). About half of those references are our estimates from the dose that saturates a face, whereas the calculation is for its best site. The 12 chances that H₂ or CH₄ reacts at a collision with a metal were 1.6 decades off, too high in 12, which passes (rev-vdW-DF2 was 1.0 decades off, too high in 10, and passes). The 43 full layers' densities were 27% off, which misses. On metals the outcome was right for 42 of 43 molecules that react on heating, and 18 of 27 that leave whole, which misses. Another 5 of its slowest cases hadn't ended. No rate was checked for a precursor of Mo, Ru or Hf, on a native oxide, or for any precursor on a layer.", "definitions": "Energies are electronic ones, in eV, with no zero-point term. A binding energy, a top and a reaction energy count from the surface and the molecule apart, and are negative where they lie lower. A reaction's top is its highest saddle, or what stands in for one, and its products may lie higher still. Its barrier is that top above the whole molecule's bound state, as it's given. No barrier was searched between that state and the gas or a path's start, so the desorption barrier is taken as the binding's size. A reaction's values are those of the site where its path was followed, and its product may lie lower at another. A table of the fastest reaction's rates takes each method's own fastest at each temperature. But on a layer each reaction's way in from the gas was followed too, and gives the top where it's the harder step. A layer's loss counts from the intact layer, with any co-reactant apart. It's that of one of the better-held molecules, so a weaker one may go sooner, and the last ones later. A method that has no value for it is given r²SCAN+rVV10's in the fates. Those and the uptakes are a freshly dosed layer's, before any co-reactant. A star marks what is bound to the surface, and ·H a molecule or ligand that has taken up a hydrogen.", "rates": {"about": "Rates are by transition-state theory, from each named method's energies on r²SCAN+rVV10's structures, with a value for each temperature. The spread is the range of the methods' logarithms. rev-vdW-DF2 and optB88-vdW are close kin, so their agreement shows little. Gases are ideal, with their translation, rigid rotation, symmetry number and spin. Calculated vibrations are r²SCAN+rVV10's harmonic ones, of the whole molecule and of the surface's light atoms that it engages. A small imaginary one counts as real, and any under 50 cm⁻¹ is raised to that. Estimated vibrations come from a rule of ours, which turns a gas's rigid motions into soft vibrations and is fitted to calculated ones, so their prefactors are only typical ones. On 919 calculated states, most of them outside that fit, it misses the free energy's thermal part by 12% on average (about 13-fold in a rate at 280 °C), and by far more with bulky ligands, so it's shifted to match a like calculated state where there is one. For a bulky precursor that is bonded or reacting on an insulator's layer, that shift instead comes from fits of ours to how tightly its structure is held, made on about 4,000 calculated states. With each face left out in turn, they miss those states' thermal part by 5% on average (about threefold in a rate at 250 °C). They're less sure in the most crowded states, and at a top that is no saddle. On a conductor's layer the same fits are used, and are less sure, since they were made on insulators. They're corrected there by half of their mean miss on the clean face, for that precursor or else for others. Every site is taken to cover 0.2 nm², to match the calculated one, to ignore its neighbours and to trap each molecule that strikes it while it's empty. Desorption follows from that by detailed balance. “At once” marks a constant over kT/h, about 10¹³ s⁻¹, where this theory fails and no spread is given. A reaction's rate is how fast an unreacted site is converted for good, if that were its only reaction. A product can fall back until its by-product leaves, or until a further step uses it up, which is assumed to take a second. Only the time that a site spends unreacted is counted, so a rate can exceed that step's. A layer's group that leaves as a molecule counts as lost only once it's in the gas. An H atom that splits off an arriving molecule on a metal is assumed not to return. The rate includes the wait for a molecule, so it can't exceed the collisions, and methods that all reach that limit may still differ on the barrier. Tunnelling, other conformers and a weakly bound molecule's free gliding are left out, so the spread isn't the whole error. These are single steps on an ideal face, and not rates of growth.", "celsius": [150, 250, 350], "pressures_Pa": {"precursor": 10, "inhibitor": 100, "co-reactant": 100}}, "surfaces": {"W(110)": {"is": "bare W(110)", "work_function_eV": {"r²SCAN+rVV10": 4.99}}, "H-terminated Si₃N₄": {"is": "β-Si₃N₄(0001) with 6.0 Si–H and 6.0 NH per nm²", "note": "The crystal's own narrow channels run straight through the slab, to its held back.", "slab's_band_edges_from_the_vacuum_eV": {"r²SCAN+rVV10": {"highest_filled": -5.17, "lowest_empty": -0.59}, "HSE06-D3(BJ)": {"highest_filled": -5.73, "lowest_empty": -0.74}}}}, "precursor_on_the_clean_surfaces": {"W(110)": {"cell": "1.13 nm², 64 atoms before the gas, 3×3 k-points and 510 eV", "whole_molecule": {"held_by": "3 bonds between its Hf and the face's W and 3 bonds between its N and the face's W", "shortest_distances_Å": {"its Hf to the face's W": 2.97, "its N to the face's W": 2.3}, "its_most_stretched_bond": "Hf–N, by 7%", "bader_charge_of_the_bound_molecule_e": -0.37, "binding_energy_eV": {"r²SCAN+rVV10": -4.02, "rev-vdW-DF2": -3.41, "optB88-vdW": -3.36, "spread": "0.66 eV (16%)"}, "vibrations": "calculated", "desorption": {"log10_prefactor_per_second_at_250_C": 23.8, "log10_rate_constant_per_second": {"r²SCAN+rVV10": [-23.7, -14.6, -8.5], "rev-vdW-DF2": [-16.6, -8.8, -3.6], "optB88-vdW": [-15.9, -8.3, -3.2], "spread": [7.8, 6.3, 5.3]}}}, "fastest_reaction_by_r²SCAN+rVV10_at_250_C": {"equation": "Hf(NMe₂)₄ → C₈H₂₃HfN₄* + H*, by C–H scission", "sort": "scission of one of its C–H bonds", "lengths_at_its_top_Å": {"C–H, parting": 1.48}, "bader_charge_of_the_gas's_atoms_at_its_end_e": -1.24, "barrier_eV": {"r²SCAN+rVV10": 0.4, "rev-vdW-DF2": 0.37, "optB88-vdW": 0.44, "spread": "0.07 eV (18%)"}, "vibrations": "calculated", "log10_prefactor_per_second_at_250_C": 13.2}, "log10_rate_of_the_fastest_reaction_per_site_per_second": {"r²SCAN+rVV10": [4.1, 4.1, 4.0], "rev-vdW-DF2": [4.1, 4.1, 4.0], "optB88-vdW": [4.1, 4.1, 4.0], "spread": [0.0, 0.0, 0.0]}, "other_reactions": [{"equation": "Hf(NMe₂)₄ → Hf(NMe₂)₃* + NMe₂*", "doubts": ["Some of these results are doubtful; see the notes after them."], "notes_on_the_results": {"doubts": ["At 250 °C its product mostly falls back.", "One of its bonds parts where no saddle was located, so its saddle is that of another stage."]}}]}, "H-terminated Si₃N₄": {"cell": "1.50 nm², 141 atoms before the gas, 1×1 k-points and 510 eV", "whole_molecule": {"held_by": "no bond or hydrogen bond, going by distances", "shortest_distances_Å": {"its Hf to the face's N": 3.13}, "bader_charge_of_the_bound_molecule_e": 0.01, "binding_energy_eV": {"r²SCAN+rVV10": -0.84, "rev-vdW-DF2": -0.65, "optB88-vdW": -0.96, "HSE06-D3(BJ)": -0.99, "ωB97M-V": -1.02, "spread": "0.37 eV (44%)"}, "vibrations": "calculated", "desorption": {"log10_rate_constant_per_second": {"r²SCAN+rVV10": [12.2, "at once", "at once"], "rev-vdW-DF2": ["at once", "at once", "at once"], "optB88-vdW": [10.6, 12.6, "at once"], "HSE06-D3(BJ)": [10.3, 12.4, "at once"], "ωB97M-V": [9.9, 12.0, "at once"]}}}, "fastest_reaction_by_r²SCAN+rVV10_at_250_C": {"equation": "N–H* + Hf(NMe₂)₄ → N–Hf(NMe₂)₃* + HNMe₂", "sort": "exchange of its NMe₂ with the face's N–H", "lengths_at_its_top_Å": {"N–H, parting": 2.48, "H–N, forming": 1.02, "Hf–N, forming": 2.46}, "barrier_eV": {"r²SCAN+rVV10": 0.97, "rev-vdW-DF2": 0.99, "optB88-vdW": 1.04, "HSE06-D3(BJ)": 0.92, "ωB97M-V": 0.9, "spread": "0.14 eV (14%)"}, "top_eV": {"r²SCAN+rVV10": 0.14, "rev-vdW-DF2": 0.34, "optB88-vdW": 0.07, "HSE06-D3(BJ)": -0.07, "ωB97M-V": -0.13, "spread": "0.47 eV (336%)"}, "reaction_energy_with_the_by_product_in_the_gas_eV": {"r²SCAN+rVV10": -0.3, "rev-vdW-DF2": -0.13, "optB88-vdW": -0.32, "HSE06-D3(BJ)": -0.55, "ωB97M-V": -0.45, "spread": "0.42 eV (140%)"}, "the_same_with_the_product_settled_to_a_lower_form_which_the_rates_do_not_use_eV": {"r²SCAN+rVV10": -0.64, "rev-vdW-DF2": -0.47, "optB88-vdW": -0.67, "HSE06-D3(BJ)": -0.86, "ωB97M-V": -0.83, "spread": "0.39 eV (61%)"}, "desorption_barrier_of_the_by_product_eV": "The products lie under 0.1 eV higher apart than where the path ended, which may be a strained state.", "vibrations": "calculated", "log10_prefactor_per_second_at_250_C": 10.0}, "log10_rate_of_the_fastest_reaction_per_site_per_second": {"r²SCAN+rVV10": [-10.7, -10.0, -9.5], "rev-vdW-DF2": [-13.0, -11.9, -11.1], "optB88-vdW": [-9.9, -9.4, -9.0], "HSE06-D3(BJ)": [-8.2, -8.0, -7.8], "ωB97M-V": [-7.5, -7.4, -7.4], "spread": [5.5, 4.5, 3.7]}, "other_reactions": [{"equation": "Si–H* + Hf(NMe₂)₄ → Si–NMe₂* + HfH(NMe₂)₃", "r²SCAN+rVV10": {"top_eV": 0.46, "reaction_energy_with_the_by_product_in_the_gas_eV": 0.26}}]}}, "inhibitor_on_the_clean_surfaces": {"W(110)": {"cell": "1.13 nm², 64 atoms before the gas, 3×3 k-points and 510 eV", "whole_molecule": {"held_by": "1 bond between its N and the face's W", "shortest_distances_Å": {"its N to the face's W": 2.41}, "its_most_stretched_bond": "Si–N, by 6%", "bader_charge_of_the_bound_molecule_e": -0.08, "binding_energy_eV": {"r²SCAN+rVV10": -1.38, "rev-vdW-DF2": -1.11, "optB88-vdW": -1.14, "spread": "0.27 eV (20%)"}, "vibrations": "calculated", "desorption": {"log10_prefactor_per_second_at_250_C": 19.1, "log10_rate_constant_per_second": {"r²SCAN+rVV10": [3.1, 6.2, 8.3], "rev-vdW-DF2": [6.4, 8.8, 10.5], "optB88-vdW": [6.1, 8.6, 10.2], "spread": [3.3, 2.6, 2.2]}}}, "fastest_reaction_by_r²SCAN+rVV10_at_250_C": {"equation": "SiMe₃(NMe₂) → C₅H₁₄NSi* + H*, by C–H scission", "doubts": ["Some of these results are doubtful; see the notes after them."], "sort": "scission of one of its C–H bonds", "lengths_at_its_top_Å": {"C–H, parting": 1.39}, "bader_charge_of_the_gas's_atoms_at_its_end_e": -1.13, "barrier_eV": {"r²SCAN+rVV10": 0.32, "rev-vdW-DF2": 0.34, "optB88-vdW": 0.43, "spread": "0.11 eV (34%)"}, "vibrations": "calculated", "log10_prefactor_per_second_at_250_C": 12.1, "notes_on_the_results": {"doubts": ["Its reaction energy is that of a lower form of the product, to which no way was calculated."]}}, "log10_rate_of_the_fastest_reaction_per_site_per_second": {"r²SCAN+rVV10": [5.4, 5.3, 5.3], "rev-vdW-DF2": [5.4, 5.3, 4.8], "optB88-vdW": [5.4, 5.2, 4.4], "spread": [0.0, 0.1, 0.9]}, "other_reactions": [{"equation": "SiMe₃(NMe₂) → SiMe₃* + NMe₂*", "doubts": ["Some of these results are doubtful; see the notes after them."], "notes_on_the_results": {"doubts": ["No path was found.", "On its path the molecule comes near its periodic image, so the values include that contact."]}}]}, "H-terminated Si₃N₄": {"cell": "1.50 nm², 141 atoms before the gas, 1×1 k-points and 510 eV", "whole_molecule": {"held_by": "no bond or hydrogen bond, going by distances", "shortest_distances_Å": {"its H to the face's H": 2.09}, "bader_charge_of_the_bound_molecule_e": 0.0, "binding_energy_eV": {"r²SCAN+rVV10": -0.56, "rev-vdW-DF2": -0.53, "optB88-vdW": -0.72, "HSE06-D3(BJ)": -0.69, "ωB97M-V": -0.66, "spread": "0.19 eV (34%)"}, "vibrations": "calculated", "desorption": {"log10_rate_constant_per_second": {"r²SCAN+rVV10": [12.2, "at once", "at once"], "rev-vdW-DF2": [12.6, "at once", "at once"], "optB88-vdW": [10.3, 11.8, 12.7], "HSE06-D3(BJ)": [10.7, 12.0, 12.9], "ωB97M-V": [11.0, 12.3, "at once"], "spread": [2.3, null, null]}}}, "fastest_reaction_by_r²SCAN+rVV10_at_250_C": {"equation": "Si–H* + SiMe₃(NMe₂) → Si–NMe₂* + SiHMe₃", "sort": "a swap of its NMe₂ for the hydrogen of the face's Si–H", "lengths_at_its_top_Å": {"Si–H, parting": 2.1, "Si–N, forming": 1.93, "Si–H, forming": 1.61}, "barrier_eV": {"r²SCAN+rVV10": 2.17, "rev-vdW-DF2": 2.17, "optB88-vdW": 2.24, "HSE06-D3(BJ)": 2.14, "ωB97M-V": 2.2, "spread": "0.10 eV (5%)"}, "top_eV": {"r²SCAN+rVV10": 1.61, "rev-vdW-DF2": 1.65, "optB88-vdW": 1.52, "HSE06-D3(BJ)": 1.45, "ωB97M-V": 1.53, "spread": "0.20 eV (12%)"}, "reaction_energy_with_the_by_product_in_the_gas_eV": {"r²SCAN+rVV10": -0.19, "rev-vdW-DF2": -0.13, "optB88-vdW": -0.18, "HSE06-D3(BJ)": -0.23, "ωB97M-V": -0.24, "spread": "0.11 eV (58%)"}, "desorption_barrier_of_the_by_product_eV": {"r²SCAN+rVV10": 0.41, "rev-vdW-DF2": 0.37, "optB88-vdW": 0.52, "HSE06-D3(BJ)": 0.51, "ωB97M-V": 0.5, "spread": "0.15 eV (37%)"}, "vibrations": "calculated and estimated", "log10_prefactor_per_second_at_250_C": 10.3}, "log10_rate_of_the_fastest_reaction_per_site_per_second": {"r²SCAN+rVV10": [-22.4, -18.6, -16.0], "rev-vdW-DF2": [-22.9, -19.0, -16.3], "optB88-vdW": [-21.4, -17.8, -15.3], "HSE06-D3(BJ)": [-20.6, -17.1, -14.7], "ωB97M-V": [-21.6, -17.9, -15.4], "spread": [2.3, 1.9, 1.6]}, "other_reactions": [{"equation": "N–H* + SiMe₃(NMe₂) → N–SiMe₃* + HNMe₂", "r²SCAN+rVV10": {"top_eV": 1.5, "reaction_energy_with_the_by_product_in_the_gas_eV": 0.3}}, {"equation": "Si–H* + SiMe₃(NMe₂) → Si–SiMe₃* + HNMe₂", "r²SCAN+rVV10": {"top_eV": 1.81, "reaction_energy_with_the_by_product_in_the_gas_eV": 0.57}}]}}, "inhibitor_layers": {"W(110)": {"form": "a layer of SiC₅H₁₄N from SiMe₃(NMe₂), held by C–W and N–W bonds (SiMe₃(NMe₂) → SiC₅H₁₄N* + ½ H₂)", "molecules_in_the_cell": 3, "molecules_per_nm2": 2.0, "height_Å": 5.4, "bonds_to_the_face": {"Si–W": {"for_each_molecule": 0.3, "mean_Å": 3.18}, "C–W": {"for_each_molecule": 2.3, "mean_Å": 2.36}, "N–W": {"for_each_molecule": 1.0, "mean_Å": 2.4}}, "share_of_the_face_hidden_from_above": 0.84, "widest_opening_from_above_Å": 1.4, "widest_opening_with_one_missing_Å": 7.0, "energy_of_adding_the_first_eV": {"r²SCAN+rVV10": -1.63, "rev-vdW-DF2": -1.39, "optB88-vdW": -1.34, "spread": "0.29 eV (18%)"}, "loss_by_heat": {"equation": "C₅H₁₄NSi* → CH₂* + C₄H₁₂NSi*", "doubts": ["Only the scission of one of each molecule's Si–C bonds was searched. Its other bonds may part far sooner.", "Some of these results are doubtful; see the notes after them."], "vibrations": "calculated and estimated", "log10_rate_of_crossing_its_top_per_molecule_per_second": {"r²SCAN+rVV10": [10.7, 11.0, 11.3], "rev-vdW-DF2": [10.5, 10.9, 11.1], "optB88-vdW": [9.7, 10.2, 10.6], "spread": [1.0, 0.8, 0.7]}, "notes_on_the_results": {"doubts": ["By r²SCAN+rVV10 at 250 °C its product mostly falls back, so its rate of crossing is an upper limit on its decomposing by this path.", "In C₅H₁₄NSi* → CH₂* + C₄H₁₂NSi* nothing was followed to the gas. Its products lie where the path ended, which may be far above their lowest places. So the molecule may decompose nearly as fast as it crosses that top."]}}, "loss_by_H₂O": {"equation": "C₅H₁₄NSi* + H₂O → SiMe₃(NMe₂) + OH*", "doubts": ["Some of these results are doubtful; see the notes after them."], "reaction_energy_with_the_by_product_in_the_gas_eV": {"r²SCAN+rVV10": 0.43, "rev-vdW-DF2": 0.32, "optB88-vdW": 0.3, "spread": "0.13 eV (30%)"}, "the_same_with_the_product_settled_to_a_lower_form_which_the_rates_do_not_use_eV": {"r²SCAN+rVV10": 0.1, "rev-vdW-DF2": 0.02, "optB88-vdW": 0.02, "spread": "0.08 eV (80%)"}, "vibrations": "calculated", "log10_rate_per_molecule_per_second": {"r²SCAN+rVV10": [-1.4, -0.8, -0.4], "rev-vdW-DF2": [-1.6, -1.0, -0.5], "optB88-vdW": [-0.6, -0.1, 0.2], "spread": [1.0, 0.9, 0.7]}, "notes_on_the_results": {"doubts": ["The layer is crowded, in that its weakest molecule gains 0.3 eV less than a lone one in r²SCAN+rVV10. Any one molecule's loss can relieve that, so a fast loss may only thin the layer."]}}}, "H-terminated Si₃N₄": {"no_layer": "No layer was built, since by r²SCAN+rVV10 the whole molecule leaves within a second even at 100 °C, and no reaction that was found would leave a lasting product within an hour at 1 kPa and up to 400 °C."}}, "precursor_on_a_layer_with_one_molecule_missing": {"W(110)": {"note": "These take the layer as given, though r²SCAN+rVV10 doesn't show it to stay at 150 or 250 or 350 °C.", "cell": "1.48 nm², with 126 atoms in the slab and its layer, 2×2 k-points and a cutoff of 510 eV", "not_searched": ["No further reaction was searched, since in the learned potential the precursor reacts freely with the face itself."], "whole_molecule": {"held_by": "bonding of its Hf to the face's W and bonding of its N to the face's W", "shortest_distances_Å": {"its Hf to the face's W": 2.97}, "height_of_its_Hf_above_the_undisturbed_layer's_highest_heavy_atom_Å": -2.2, "bader_charge_of_the_bound_molecule_e": -0.47, "binding_energy_eV": {"r²SCAN+rVV10": -2.35, "rev-vdW-DF2": -1.78, "optB88-vdW": -1.86, "spread": "0.57 eV (24%)"}, "vibrations": "estimated", "desorption": {"log10_prefactor_per_second_at_250_C": 25.2, "log10_rate_constant_per_second": {"r²SCAN+rVV10": [-2.1, 3.1, 6.6], "rev-vdW-DF2": [4.7, 8.7, 11.3], "optB88-vdW": [3.8, 7.9, 10.7], "spread": [6.8, 5.6, 4.7]}}}, "fastest_reaction_by_r²SCAN+rVV10_at_250_C": {"equation": "Hf(NMe₂)₄ → C₈H₂₃HfN₄* + H*, by C–H scission", "doubts": ["Some of these results are doubtful; see the notes after them."], "sort": "scission of one of its C–H bonds", "lengths_at_its_top_Å": {"C–H, parting": 1.37}, "barrier_eV": {"r²SCAN+rVV10": 0.35, "rev-vdW-DF2": 0.31, "optB88-vdW": 0.34, "spread": "0.04 eV (11%)"}, "vibrations": "estimated", "log10_prefactor_per_second_at_250_C": 13.7, "notes_on_the_results": {"doubts": ["Its saddle wasn't followed down to the reactants and the products."]}}, "log10_rate_of_the_fastest_reaction_per_site_per_second": {"r²SCAN+rVV10": [4.1, 4.1, 4.0], "rev-vdW-DF2": [4.1, 4.1, 3.8], "optB88-vdW": [4.1, 4.1, 4.0], "spread": [0.0, 0.0, 0.2]}}}, "comparison": {"about": "These are calculated steps on ideal slabs, and no forecast of whether or where a film grows, even where the methods agree. A rule that we built on such steps called 22 of 50 published cases of selective deposition rightly (44%), where always saying “no selectivity” gets 25. What follows comes from the same states as the rates above. The precursor's uptake is how often an empty site gains it for at least a second. Where the bound molecule stays that long, every collision is assumed to count, less any that a calculated saddle before that state turns back. Otherwise it's the collisions times the chance of its likeliest reaction that leaves its central atom there. It has a range where a product can fall back or carry that atom off, or where the whole molecule, if it ignored its neighbours, would fill most sites but leaves within a second, as the further step that uses that state up takes a second or no time. Where r²SCAN+rVV10 has a by-product leave within that second, its calculated exit is the further step, and gives no range. By our own criterion the inhibitor stays where a lone molecule takes the layer's form within 100 s at 100 Pa, and then can't return to the gas within a second. A form that loses an H to a metal, or an acidic one to a bare metallic nitride's N or a metal's adsorbed O (whose hop to the metal is assumed), stays instead unless it's over 0.2 eV uphill in free energy, with that H adsorbed or gone as H₂ at 0.1 Pa, and always where we lack the H's energy. The layer is then taken to be complete, unless heat removes one of its molecules, or takes one over the top of a scission on a metal (other than a β hydrogen's), within a second, which may only thin it, and the precursor then has no rate. Nor has it where a form that wouldn't last crosses such a top, or loses one of two fragments other than H, sooner than it returns to the gas. Otherwise, where no form stays the surface is taken to be clean, though a few molecules may still break there, and where only another form does, whose layer wasn't calculated, the precursor has no rate. A layer is full by our own cut-off on what a further molecule gains, and a missing molecule's site is as it was before the inhibitor came. Further bonds, cross-links and reactions of a molecule's leftover ligands are left out, and only a few sorts of loss were searched. A form that has given off a by-product is assumed not to return, though on a hydroxylated oxide it might, by taking a neighbouring OH's proton.", "the_inhibitor's_fate": {"W(110)": {"note": "These leave out a possible way of decomposing, which wasn't searched.", "r²SCAN+rVV10": ["thins or decomposes", "thins or decomposes", "thins or decomposes"], "rev-vdW-DF2": ["thins or decomposes", "thins or decomposes", "thins or decomposes"], "optB88-vdW": ["thins or decomposes", "thins or decomposes", "thins or decomposes"]}, "H-terminated Si₃N₄": {"r²SCAN+rVV10": ["reacts too slowly to stay", "reacts too slowly to stay", "reacts too slowly to stay"], "rev-vdW-DF2": ["reacts too slowly to stay", "reacts too slowly to stay", "reacts too slowly to stay"], "optB88-vdW": ["reacts too slowly to stay", "reacts too slowly to stay", "reacts too slowly to stay"], "HSE06-D3(BJ)": ["reacts too slowly to stay", "reacts too slowly to stay", "reacts too slowly to stay"], "ωB97M-V": ["reacts too slowly to stay", "reacts too slowly to stay", "reacts too slowly to stay"]}}, "log10_of_the_precursor's_uptake_on_W(110)_over_that_on_H-terminated Si₃N₄": {"without the inhibitor": {"r²SCAN+rVV10": [14.8, 14.1, 13.5], "rev-vdW-DF2": [17.2, 16.0, 15.2], "optB88-vdW": [14.0, 13.5, 13.0], "spread": [3.2, 2.5, 2.2]}}, "at_250_C": {"the inhibitor": "By r²SCAN+rVV10, on W(110) the inhibitor thins or decomposes, and on H-terminated Si₃N₄ it reacts too slowly to stay. On W(110) heat breaks up a better-held molecule of the layer in very roughly 10^-11 s (C₅H₁₄NSi* → CH₂* + C₄H₁₂NSi*, -0.3 eV), though its fragments may rejoin. What that leaves can differ from the calculated gap. On W(110) H₂O removes a better-held molecule of the layer in about 10^1 s (C₅H₁₄NSi* + H₂O → SiMe₃(NMe₂) + OH*, +0.4 eV), which may only thin it, as it's crowded. What that leaves can differ from the calculated gap.", "without the inhibitor": "By r²SCAN+rVV10, on W(110) the precursor binds by 4.0 eV and stays, and is assumed to be taken up at every collision, which is an upper limit, as any barrier on its way in is left out. On H-terminated Si₃N₄ the precursor is taken up by reacting (N–H* + Hf(NMe₂)₄ → N–Hf(NMe₂)₃* + HNMe₂), at about 10^-10 s⁻¹. Its calculated uptake is at least tenfold faster on W(110) by all 3 methods."}}, "run_times": {"about": "Measured hours of all the calculations that this pair draws on, most of which other records share. A card is a GPU.", "programs": ["dft", "dft", "PET-MAD-S 1.6.0", "simple-dftd3 1.7"], "r²SCAN+rVV10": {"core_hours": 1574.07}, "rev-vdW-DF2": {"core_hours": 114.42}, "optB88-vdW": {"core_hours": 115.22}, "HSE06-D3(BJ)": {"core_hours": 38.38, "card_hours": 0.01}, "ωB97M-V": {"core_hours": 103.97, "card_hours": 0.01}, "searches, and other runs": {"core_hours": 482.29, "card_hours": 0.31}}}